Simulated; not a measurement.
{"formula": "Cs2ZnGe3S8", "space_group": "P2_1/c", "property": "relaxed structure and ground state", "method": {"name": "optB88-vdW", "program": "VASP 6.6.1", "in_general": "The crystal is relaxed with density functional theory in VASP, a plane-wave PAW code, using optB88-vdW, a nonlocal van der Waals functional, with spin. DFT starts from a learned potential's guess (PET-MAD or PET-OMat) where that lies near the starting structure, and from the starting structure too where the guess goes far. A few collinear magnetic orders are tried wherever a moment survives, and the relaxation keeps the starting symmetry unless such an order lowers it. All this is at 0 K, for perfectly ordered crystals, without zero-point energy, spin–orbit coupling or a Hubbard U. VASP gives the energies, forces and stresses, and our own optimiser moves the atoms and the cell, with the stress corrected for the finite cutoff."}, "structure": {"cell": {"a": 7.303, "b": 17.127, "c": 15.004, "beta": 124.88}, "sites": [["Cs", "4e", 0.1643, 0.057, 0.3874], ["Cs", "4e", 0.2086, 0.6527, 0.4391], ["Zn", "4e", 0.2027, 0.1473, 0.7391], ["Ge", "4e", 0.3054, 0.6479, 0.7691], ["Ge", "4e", 0.465, 0.0206, 0.193], ["Ge", "4e", 0.4714, 0.683, 0.2055], ["S", "4e", 0.1907, 0.6459, 0.8771], ["S", "4e", 0.1534, 0.5445, 0.6474], ["S", "4e", 0.1544, 0.748, 0.1504], ["S", "4e", 0.3281, 0.0348, 0.8518], ["S", "4e", 0.319, 0.235, 0.3401], ["S", "4e", 0.3513, 0.142, 0.1179], ["S", "4e", 0.3512, 0.5612, 0.1299], ["S", "4e", 0.3266, 0.1502, 0.6257]], "relaxed_in": "optB88-vdW", "starting_structure": "a calculated one from the Open Quantum Materials Database", "before_relaxation": {"space_group": "P2_1/c", "cell": {"a": 7.311, "b": 17.079, "c": 14.728, "beta": 116.02}, "sites": [["Cs", "4e", 0.1329, 0.0613, 0.3893], ["Cs", "4e", 0.2206, 0.6509, 0.4546], ["Zn", "4e", 0.2406, 0.1464, 0.743], ["Ge", "4e", 0.2767, 0.6491, 0.7772], ["Ge", "4e", 0.4628, 0.0204, 0.2021], ["Ge", "4e", 0.4766, 0.6847, 0.2061], ["S", "4e", 0.1095, 0.6475, 0.8701], ["S", "4e", 0.1696, 0.5441, 0.6673], ["S", "4e", 0.1764, 0.7418, 0.175], ["S", "4e", 0.3317, 0.0344, 0.8494], ["S", "4e", 0.3411, 0.2457, 0.3546], ["S", "4e", 0.3617, 0.1408, 0.1315], ["S", "4e", 0.3883, 0.5632, 0.1346], ["S", "4e", 0.3928, 0.149, 0.6312]]}}, "values": {"volume_Å3_per_atom": 27.49, "density_g_per_cm3": 3.48, "formation_energy_eV_per_atom": -0.799, "band_gap_eV": 1.9, "least_direct_gap_eV": 1.95, "magnetic_order": "none"}, "notes_on_the_results": {"notes": ["Relaxed Cs₂ZnGe₃S₈: space group P2_1/c, 56 atoms in the primitive cell, 27.49 Å³ per atom, 3.48 g/cm³", "Neighbours: Cs1 has 10 S at 3.45 to 4.24 Å, 1 Zn at 4.15 Å and 3 Ge (1 at 4.23, 1 at 4.24 and 1 at 4.32 Å) [1 more S at 4.97 Å]. Cs2 has 10 S at 3.55 to 4.02 Å [1 more S at 4.43 Å]. Zn has 4 S (1 at 2.34, 1 at 2.36 and 2 at 2.37 Å) [ZnS₄ tetrahedron, angles 106 to 113°]. Ge1, Ge2 and Ge3 have 4 S at 2.19 to 2.32 Å [GeS₄ tetrahedron, angles 95 to 117°]. S1 has 1 Ge at 2.21 Å, 1 Zn at 2.36 Å (Ge–S–Zn 106°) and 3 Cs (1 at 3.49, 1 at 3.55 and 1 at 4.24 Å). S2 and S7 have 2 Ge at 2.26 to 2.32 Å (84 to 101° apart) and 3 Cs at 3.62 to 4.02 Å. S3 and S6 have 2 Ge at 2.26 to 2.31 Å (84 to 99° apart) and 2 Cs at 3.67 to 3.86 Å. S4 and S5 have 1 Ge at 2.19 Å, 1 Zn at 2.37 Å (Ge–S–Zn 101 to 102°) and 3 Cs at 3.46 to 3.99 Å. S8 has 1 Ge at 2.21 Å, 1 Zn at 2.34 Å (Ge–S–Zn 107°) and 1 Cs at 3.45 Å. The shortest Ge–Ge distance is 3.08 Å and Zn–Ge 3.52 Å.", "DFT ends in this structure both from the starting structure and from a learned potential's guess.", "Formation energy: −0.799 eV per atom, from bcc Cs (space group Im-3m), hcp Zn (space group P6_3/mmc), Ge (space group Fd-3m) and orthorhombic S₈ (space group Fddd).", "Magnetism: no moments survive from a start with parallel spins.", "Band gap (optB88-vdW): 1.90 eV, indirect, from a point near k = (0.47, 0.05, −0.24) to Γ. The least direct gap is 1.95 eV, at Γ. Here k is in the reciprocal axes of the conventional cell."]}, "run_times": {"this_calculation": ["The learned potential PET-MAD, first guess at the structure, which DFT may not use (56 atoms): 15 s on 4 vCPUs (Intel Xeon).", "VASP, optB88-vdW single point, 3 runs (56 atoms): from 9.2 min (4 k-points, spin-polarised, light settings) to 12 min (20 k-points) on 32 vCPUs, summing to 32 min.", "The learned potential PET-OMat, finite-difference Hessian to precondition DFT's relaxation, 3 runs (56 atoms): 19 to 33 s each on 4 vCPUs, summing to 85 s.", "VASP, optB88-vdW relaxation, 3 runs (56 atoms): from 20 min (4 k-points, 3 steps) to 62 min (3 k-points, 14 steps) on 32 vCPUs (Intel Xeon), summing to 1.9 h.", "VASP, optB88-vdW single point with band energies (56 atoms, 8 k-points, bands at 77 k-points): 60 min on 32 vCPUs (AMD EPYC).", "Together these used 111 vCPU-hours."]}}